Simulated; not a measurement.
{"formula": "Ni12SnGe3", "space_group": "P4/mmm", "property": "electric field gradients and quadrupole couplings", "method": {"name": "r²SCAN", "program": "our DFT code", "known_error": "In our tests on 74 crystals, none a known magnet or with a U, 83 quadrupole couplings lay typically 10% from the measured ones, but small ones can be far off, and in four salts with nearly degenerate d orbitals Fe's Mössbauer splittings were mostly 1.6 to 3 times too large."}, "notes": ["The gradients are for atoms at rest. Vzz is the tensor's principal value of largest size. A coupling is the size of eQVzz/h, for the isotope's tabulated quadrupole moment Q (Stone, IAEA, INDC(NDS)-0833, 2021). A site's number counts its element's sites in the structure's order.", "Spin–orbit coupling is left out, which can move the gradients at and beside Sn. In our tests it moved some heavy elements' by next to nothing, and Bi's in Bi₂Se₃ by over half.", "The gradients are those of the magnetic state, whose order, uneven filling of the orbitals or slight distortion can give a site a gradient or an asymmetry that the structure's symmetry forbids. Where it makes a site's atoms differ, the largest is given. An NQR line leaves out the hyperfine field of that order, which would split it."], "caution": "Some of these results are doubtful; see the notes after them.", "values": {"sites": {"Ni1": {"Vzz_1e21_V_per_m2": -3.99, "asymmetry": 0.0, "isotope": "61Ni", "quadrupole_coupling_size_MHz": 15.6, "highest_NQR_line_MHz": 7.82}, "Ni2": {"Vzz_1e21_V_per_m2": -4.77, "asymmetry": 0.0, "isotope": "61Ni", "quadrupole_coupling_size_MHz": 18.7, "highest_NQR_line_MHz": 9.35}, "Ni3": {"Vzz_1e21_V_per_m2": -4.97, "asymmetry": 0.0, "isotope": "61Ni", "quadrupole_coupling_size_MHz": 19.5, "highest_NQR_line_MHz": 9.73}, "Ni4": {"Vzz_1e21_V_per_m2": -4.56, "asymmetry": 0.01, "isotope": "61Ni", "quadrupole_coupling_size_MHz": 17.9, "highest_NQR_line_MHz": 8.93}, "Ni5": {"Vzz_1e21_V_per_m2": -4.8, "asymmetry": 0.04, "isotope": "61Ni", "quadrupole_coupling_size_MHz": 18.8, "highest_NQR_line_MHz": 9.41}, "Sn": {"Vzz_1e21_V_per_m2": 2.13, "asymmetry": 0.0}, "Ge1": {"Vzz_1e21_V_per_m2": -0.21, "asymmetry": 0.0, "Vzz_axis": "along c", "isotope": "73Ge", "quadrupole_coupling_size_MHz": 1.01, "highest_NQR_line_MHz": 0.168}, "Ge2": {"Vzz_1e21_V_per_m2": -0.58, "asymmetry": 0.0, "Vzz_axis": "along c", "isotope": "73Ge", "quadrupole_coupling_size_MHz": 2.75, "highest_NQR_line_MHz": 0.458}}}, "structure": {"cell": {"a": 3.579, "c": 14.244}, "sites": [["Ni", "1a", 0, 0, 0], ["Ni", "1b", 0, 0, 0.5], ["Ni", "2g", 0, 0, 0.256], ["Ni", "4i", 0, 0.5, 0.1345], ["Ni", "4i", 0, 0.5, 0.3778], ["Sn", "1c", 0.5, 0.5, 0], ["Ge", "1d", 0.5, 0.5, 0.5], ["Ge", "2h", 0.5, 0.5, 0.2551]], "relaxed_in": "r²SCAN", "starting_structure": "a calculated one from the Alexandria database"}, "ground_state": {"method": "r²SCAN", "program": "our DFT code", "energy_above_hull_meV_per_atom": 8, "magnetic_order": "ferromagnetic", "kind_of_order_is_decided_in_this_method": false}, "notes_on_the_results": {"notes": ["By Löwdin's projections, Ge1's p orbital along the axis of Vzz holds 1.03 electrons, and the two across it 1.04 each on average; Ge2's p orbital along the axis of Vzz holds 1.04 electrons, and the two across it 1.04 each on average. These counts move charge from anions to cations, so they compare only between sites with like neighbours, and to about 0.03 electron. In our tests an imbalance of under 0.2 electron followed the gradient poorly.", "The gradient at Ni1, Ni2, Ni3, Ni4 and Ni5 is less sure than the known error says. In our repeats of gradients over 0.3 × 10²¹ V/m² that passed our other checks, our DFT code's and VASP's sizes differed by over a quarter at 17 of 48 sites of Ni and 12 of 44 of Ir, against 4% of all others.", "At Ni1, Ni2, Ni3, Ni4, Ni5 and Sn, a coarser mesh of k-points may change the gradient by up to a quarter, or by 0.04 × 10²¹ V/m² where it is small.", "The remaining notes are on the crystal's structure and ground state.", "The magnetic order is undecided, since the lowest states are too close to rank with confidence. DFT often gives a metal weak moments that the real one lacks, so this one's may not be real."]}, "run_times": {"this_property": ["Our DFT code, r²SCAN single point with electric field gradients, 2 runs (16 atoms, spin-polarised): 68 s (484 k-points) and 2.2 min (972 k-points) on 16 vCPUs (AMD EPYC).", "Our DFT code, r²SCAN single point (16 atoms, 1,176 k-points, spin-polarised): 2.3 min on 16 vCPUs (AMD EPYC).", "Together these used 90 vCPU-minutes."]}}